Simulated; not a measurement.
{"formula": "Co2B2O5", "space_group": "P-1", "property": "band gap", "method": {"name": "HSE06, without phonons or spin–orbit coupling", "program": "dft", "known_error": "In our tests on 44 magnetic insulators of 3d metals, HSE06 missed the measured gap, mostly an edge of absorption, by 0.7 eV on average, and was usually too wide."}, "notes": ["Whether the gap is direct is judged in the zone of the magnetic cell, which is twice as large as the crystal's primitive cell and folds its bands.", "Excitations within a partly filled d shell can absorb light far below this gap.", "The remaining notes are on the crystal's structure and ground state.", "r²SCAN+U can choose the wrong magnetic order, or give one to a crystal that really has none."], "values": {"band_gap_eV": 4.52, "gap_type": "indirect", "least_direct_gap_eV": 4.58, "sizes_of_the_largest_moments_within_atomic_spheres_μB": {"Co": 2.63}}, "structure": {"cell": {"a": 3.174, "b": 6.168, "c": 9.254, "alpha": 104.41, "beta": 90.57, "gamma": 92.02}, "sites": [["Co", "2i", 0.2286, 0.2174, 0.3594], ["Co", "2i", 0.2631, 0.6279, 0.8996], ["B", "2i", 0.1653, 0.1176, 0.8296], ["B", "2i", 0.1995, 0.6823, 0.354], ["O", "2i", 0.0617, 0.8618, 0.2992], ["O", "2i", 0.2419, 0.4782, 0.2558], ["O", "2i", 0.2383, 0.3011, 0.945], ["O", "2i", 0.2709, 0.7209, 0.5018], ["O", "2i", 0.2832, 0.9057, 0.8174]], "relaxed_in": "r²SCAN+U (U = 2.3 eV on Co)", "starting_structure": "a measured one from the Crystallography Open Database"}, "ground_state": {"method": "r²SCAN+U", "program": "dft", "energy_above_hull_meV_per_atom": 24, "band_gap_eV": 3.36, "magnetic_order": "antiferromagnetic"}, "run_times": {"this_property": ["HSE06 single point with band energies (36 atoms, 20 k-points, bands at 2 k-points, spin-polarised): 21 min on 16 vCPUs (AMD EPYC)."]}}